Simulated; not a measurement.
{"formula": "BaCaAs2", "space_group": "P-6m2", "property": "refractive index and optical absorption", "method": {"name": "r²SCAN+rVV10 by independent particles, moved to HSE06's gap, without excitons, local fields, phonons or spin–orbit coupling", "program": "dft", "known_error": "In our tests on 54 crystals with direct gaps over 1.2 eV, it missed the refractive index measured below the gap by 3% on average, while Abbe numbers were about a quarter too high, and absorption near the edge was often only half the measured."}, "notes": ["Local fields, which are strong in a molecule or a molecular ion, would lower the index most along its bonds, and can halve the birefringence."], "caution": "Some of these results are doubtful; see the notes after them.", "values": {"refractive_index_at_long_wavelengths": 2.74, "electronic_permittivity": 7.53, "refractive_index_at_589_nm": 3.39, "refractive_index_at_589_nm_by_polarisation": {"across c": 2.76, "along c": 4.4}, "birefringence_at_long_wavelengths": 0.59, "birefringence_at_589_nm": 1.641, "abbe_number": null, "onset_of_direct_absorption_at_1_per_μm_eV": 1.53, "onset_above_band_gap_eV": 1.0, "onset_of_direct_absorption_at_10_per_μm_eV": 2.17, "direct_absorption_at_589_nm_per_μm": 3.1, "efficiency_of_an_ideal_solar_cell_0.5_μm_thick_by_direct_absorption_percent": 7.1}, "structure": {"cell": {"a": 4.751, "c": 6.362}, "sites": [["Ba", "1a", 0, 0, 0], ["Ca", "1d", "1/3", "2/3", 0.5], ["As", "2i", "2/3", "1/3", 0.3019]], "relaxed_in": "r²SCAN+rVV10", "starting_structure": "a calculated one from the Open Quantum Materials Database"}, "ground_state": {"method": "r²SCAN+rVV10", "program": "dft", "energy_above_hull_meV_per_atom": 2, "magnetic_order": "none"}, "notes_on_the_results": {"notes": ["Every transition is moved up by 0.37 eV, which makes the least direct gap 1.11 eV, as in HSE06. The band gap in HSE06 is 0.53 eV, and without phonons nothing is absorbed between the two.", "The transition across r²SCAN+rVV10's least direct gap, at A, is weak: its Kane energy 2|p|²/m is 0.22 eV, as a mean over polarisations (0.33 across c and 0.00 along c). That is summed over the 2 transitions within about 0.03 eV of the lowest. The first transition at that point whose mean Kane energy is 1 eV or more lies 1.50 eV higher.", "Direct absorption that is under 1 per μm, but can still matter in a thick piece, begins at the least direct gap of 1.11 eV.", "Some polarisation reaches 1 per μm at 1.52 eV, and at 1.67 eV all of them do, a spread of 0.15 eV. By axis, it is first reached at 1.52 eV across c and 1.67 eV along c.", "Up to 8 eV, the mean ε₂, smoothed, has peaks of 4.7 at 2.7 eV, 10 at 3.6 eV and 10 at 4.7 eV.", "Light of 589 nm lies above the direct gap, so the index there is the real part of a complex one, which we haven't tested and which can change fast with the wavelength. The mean index rises by 0.1191 from 656 to 486 nm, for an Abbe number of 20.3, which doesn't count, since the crystal absorbs at or near those wavelengths.", "Sunlight (AM1.5G) offers 66.0 mA/cm² above the band gap of 0.53 eV, of which a film 500 nm thick on a mirror, with no reflection at its front, absorbs 31.3 by direct transitions. With only the radiative loss of a perfect absorber with that gap, a film's efficiency would be 7.1%. With so indirect a gap a real film also absorbs with a phonon's help, as silicon does, and could be far more efficient.", "Spin–orbit coupling, which is left out, narrows the band gap by 0.07 eV, and may move the onsets by as much.", "The onsets share the error of HSE06's gap. In our tests on 27 semiconductors to which it gave under 1 eV, HSE06 missed the measured gap by 0.2 eV on average.", "The remaining notes are on the crystal's structure and ground state.", "In r²SCAN+rVV10, a gap as narrow as this crystal's is often half the real one, or less."]}, "run_times": {"this_property": ["HSE06 single point with band energies (4 atoms, 180 k-points, bands at 2 k-points): 14 s on 16 vCPUs (AMD EPYC).", "r²SCAN+rVV10 single point with independent-particle optics, 2 runs (4 atoms, 384 k-points): 12 s (1 k-point for the optics, 18 empty bands) and 2.5 min (33 empty bands) on 4 vCPUs (AMD EPYC).", "Together these used 15 vCPU-minutes."]}}